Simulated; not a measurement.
{"formula": "MgFe(SeO4)2", "space_group": "I-4m2", "property": "orbital make-up of the electronic states", "method": {"name": "r²SCAN+U (U = 2.5 eV on Fe), with Löwdin's projections of the states", "program": "our DFT code", "known_error": "In our tests on eleven compounds of Cr to Ni, VASP's U, which acts on other orbitals than our DFT code's, gave the d states 1 to 9 points more of the valence edge, in one made the lowest empty state another band's, and moved the d states' centre up by up to 0.4 eV and the anion's p down by up to 0.6 in the five where those were compared, while another choice of orbitals often changes a share by 10 to 60% of itself."}, "notes": ["Our DFT code projects the states on free atoms' orbitals, made orthogonal by Löwdin's method, and our own script averages over energy, so counts and shares are approximate.", "A shell's centre is the mean energy of the middle 80% of its filled states, over all its element's atoms, and its marks are the means around their 10% and 90% points. Its count includes its share of the bonds, so a formally empty shell has one too.", "What a shell has below the lowest energy that is counted, as in the 2s bands of N, O and F, is left out, so its count can be short.", "Energies are from the valence-band top, and states are counted down to −12 eV. A shell may have gaps between its marks, so its centre is a mean and needn't be a level. Weight in a distant band can pull a mark far out, and the centre too.", "The U lowers the filled states of the shell that it acts on and raises the empty ones, so these figures depend on its size.", "The shares of the highest filled and the lowest empty state are means over any states that are degenerate with them. Those within 0.3 eV can differ, since a flatter band nearby can outweigh that state.", "These states are calculated without spin–orbit coupling, which would split Se 4p.", "The remaining notes are on the crystal's structure and ground state.", "In our tests on oxides, the gap in r²SCAN with a U missed measured ones by 0.5 eV on average, and was about as often too wide as too narrow.", "r²SCAN+U can choose the wrong magnetic order, or give one to a crystal that really has none."], "caution": "Some of these results are doubtful; see the notes after them.", "values": {"filled_shells": {"Fe 3d": {"electrons_per_atom": 6.1, "centre_eV": -3.42, "lower_mark_eV": -5.9, "upper_mark_eV": -0.4}, "Se 4p": {"electrons_per_atom": 1.4, "centre_eV": -7.41, "lower_mark_eV": -8.2, "upper_mark_eV": -5.1}, "O 2p": {"electrons_per_atom": 4.9, "centre_eV": -4.26, "lower_mark_eV": -8.0, "upper_mark_eV": -2.2}}, "shares_within_0.3_eV_of_the_valence_band_top_percent": {"Fe 3d": 89, "O 2p": 10, "Se 4p": 1, "the rest": 1}, "shares_within_0.3_eV_of_the_conduction_band_bottom_percent": {"O 2p": 28, "Fe 3d": 6, "the rest": 67}, "shares_of_the_highest_filled_state_percent": {"Fe 3d": 87, "O 2p": 12, "Se 4p": 1, "the rest": 1}, "shares_of_the_lowest_empty_state_percent": {"O 2p": 25, "Fe 3d": 5, "the rest": 70}}, "structure": {"cell": {"a": 6.816, "c": 6.03}, "sites": [["Mg", "2a", 0, 0, 0], ["Fe", "2c", 0, 0.5, 0.25], ["Se", "2b", 0, 0, 0.5], ["Se", "2d", 0, 0.5, 0.75], ["O", "8i", 0.1837, 0, 0.677], ["O", "8i", 0.3149, 0, 0.0749]], "relaxed_in": "r²SCAN+U (U = 2.5 eV on Fe)", "starting_structure": "a calculated one from the Alexandria database"}, "ground_state": {"method": "r²SCAN+U", "program": "our DFT code", "energy_above_hull_meV_per_atom": 132, "magnetic_order": "antiferromagnetic"}, "notes_on_the_results": {"notes": ["The rest of the states lies in shells that aren't named, such as most elements' outer s, or in no orbital, as between the atoms. At the conduction-band bottom it is so large that the named shells are a poor description. Most metals' empty p shells aren't projected on, so their neighbours' counts and shares take in part of that weight.", "The remaining notes are on the crystal's structure and ground state.", "The electrons with a U may settle in several states, and this is the lowest that a search found in this cell."]}, "run_times": {"this_property": ["Our DFT code, r²SCAN+U single point with density of states (24 atoms, 75 k-points, 726-point k-mesh for the density of states, spin-polarised): 2.6 min on 16 vCPUs (AMD EPYC)."]}}